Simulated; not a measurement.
{"formula": "SrLaMnN4", "space_group": "P2_1/m", "property": "elastic stiffness", "method": {"name": "r²SCAN, from the stresses under strains of about 1% with the atoms relaxed, at 0 K", "program": "dft", "known_error": "In our tests of r²SCAN on semiconductors and insulators without moments, the bulk modulus was typically 6% from the measured one (167 crystals), and the shear modulus 4%, mostly too high (57)."}, "notes": ["The constants are the independent ones, in Voigt's notation, with x along a and y in the plane of a and b.", "The first three moduli are a polycrystal's, as Hill's means of Reuss's and Voigt's bounds, and they give the sound speeds and the Debye temperature. The hydrostatic bulk modulus is a single crystal's, in the limit of zero pressure. The minimum conductivity is Cahill's estimate of what vibrations alone would carry in the same solid fully disordered, at high temperature, and isn't the crystal's.", "An elastically stable crystal can still have unstable vibrations.", "The remaining notes are on the crystal's structure and ground state.", "The gap in r²SCAN is typically 20 to 30% too narrow, by our tests."], "structure": {"cell": {"a": 5.777, "b": 5.438, "c": 7.274, "beta": 106.37}, "sites": [["Sr", "2e", 0.2195, 0.25, 0.4404], ["La", "2e", 0.2683, 0.25, 0.9588], ["Mn", "2e", 0.7169, 0.25, 0.7927], ["N", "2e", 0.8702, 0.25, 0.0278], ["N", "2e", 0.9188, 0.25, 0.6643], ["N", "4f", 0.4627, 0.5048, 0.2504]], "relaxed_in": "r²SCAN", "starting_structure": "a calculated one from the Alexandria database"}, "values": {"bulk_modulus_GPa": 70.6, "shear_modulus_GPa": 30.3, "young_modulus_GPa": 79.5, "poisson_ratio": 0.31, "elastically_stable": true, "elastic_constants_GPa": {"C11": 129, "C12": 46.3, "C13": 66.8, "C22": 129, "C23": 49.1, "C33": 105, "C44": 32.8, "C55": 33.6, "C66": 29.9, "C15": -29.4, "C25": -3.2, "C35": -23.1, "C46": -8.8}, "density_g_per_cm3": 5.11, "hydrostatic_bulk_modulus_GPa": 64.8, "bulk_modulus_bounds_GPa": [64.8, 76.3], "shear_modulus_bounds_GPa": [28.0, 32.6], "universal_anisotropy_index": 1.0, "bulk_over_shear_modulus": 2.33, "young_moduli_along_x_y_z_GPa": [75.0, 99.6, 61.1], "linear_compressibilities_along_x_y_z_per_TPa": [5.2, 3.59, 6.63], "longitudinal_sound_speed_km_per_s": 4.66, "transverse_sound_speed_km_per_s": 2.43, "mean_sound_speed_km_per_s": 2.72, "debye_temperature_K": 324, "minimum_lattice_thermal_conductivity_W_per_m_K": 0.85}, "ground_state": {"method": "r²SCAN", "program": "dft", "energy_above_hull_meV_per_atom": 71, "magnetic_order": "none"}, "run_times": {"this_property": ["r²SCAN relaxation in a fixed cell for the elastic constants, 9 runs (14 atoms, 80 k-points): from 12 s (6 steps) to 23 s (7 steps) on 16 vCPUs, summing to 2.8 min."]}}